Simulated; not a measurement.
{"formula": "C16H21NO2", "space_group": "P2_1", "property": "orbital make-up of the electronic states", "method": {"name": "r²SCAN+rVV10, with Löwdin's projections of the states", "program": "our DFT code", "known_error": "In our tests on 61 crystals, our DFT code and VASP agreed within 0.05 eV on a centre and 1 point on a share nine times in ten, but another choice of orbitals often changes a share by 10 to 60% of itself, and typically moves a centre by 0.1 eV, or by 0.3 for an early metal's d and 0.7 for a metal's p."}, "notes": ["Our DFT code projects the states on free atoms' orbitals, made orthogonal by Löwdin's method, and our own script averages over energy, so counts and shares are approximate.", "A shell's centre is the mean energy of the middle 80% of its filled states, over all its element's atoms, and its marks are the means around their 10% and 90% points. Its count includes its share of the bonds, so a formally empty shell has one too.", "Energies are from the valence-band top, and states are counted down to −12 eV. A shell may have gaps between its marks, so its centre is a mean and needn't be a level. Weight in a distant band can pull a mark far out, and the centre too.", "The shares of the highest filled and the lowest empty state are means over any states that are degenerate with them. Those within 0.3 eV can differ, since a flatter band nearby can outweigh that state.", "The rest of the states lies in shells that aren't named, such as most elements' outer s, or in no orbital, as between the atoms.", "The remaining notes are on the crystal's structure and ground state.", "In a crystal of molecules, the gap in r²SCAN+rVV10 was typically 35 to 45% narrower than by G₀W₀ in our tests."], "caution": "Some of these results are doubtful; see the notes after them.", "structure": {"cell": {"a": 7.245, "b": 9.58, "c": 10.099, "beta": 107.35}, "sites": [["C", "2a", 0.0368, 0, 0.3253], ["C", "2a", 0.0464, 0.9465, 0.0946], ["C", "2a", 0.0583, 0.5671, 0.9541], ["C", "2a", 0.0688, 0.6213, 0.7231], ["C", "2a", 0.0933, 0.9125, 0.2347], ["C", "2a", 0.1176, 0.6531, 0.8636], ["C", "2a", 0.1216, 0.7155, 0.6204], ["C", "2a", 0.1999, 0.9504, 0.7168], ["C", "2a", 0.2239, 0.6365, 0.5285], ["C", "2a", 0.3298, 0.1632, 0.8606], ["C", "2a", 0.3355, 0.0752, 0.7354], ["C", "2a", 0.4242, 0.3055, 0.8628], ["C", "2a", 0.4257, 0.2058, 0.244], ["C", "2a", 0.442, 0.7989, 0.6458], ["C", "2a", 0.4614, 0.4325, 0.3767], ["C", "2a", 0.4598, 0.5366, 0.263], ["H", "2a", -0.0112, 0.766, 0.5566], ["H", "2a", 0.0767, 0.974, 0.435], ["H", "2a", 0.0917, 0.5937, 0.063], ["H", "2a", 0.0899, 0.8801, 0.0225], ["H", "2a", 0.1297, 0.6144, 0.4245], ["H", "2a", 0.1765, 0.8195, 0.2751], ["H", "2a", 0.2013, 0.7464, 0.9011], ["H", "2a", 0.1794, 0.1765, 0.8585], ["H", "2a", 0.2827, 0.5375, 0.5778], ["H", "2a", 0.2707, 0.138, 0.6413], ["H", "2a", 0.3143, 0.4091, 0.3774], ["H", "2a", 0.3052, 0.1708, 0.2794], ["H", "2a", 0.4018, 0.1051, 0.9555], ["H", "2a", 0.3543, 0.363, 0.7674], ["H", "2a", 0.3822, 0.6303, 0.2769], ["H", "2a", 0.3673, 0.2629, 0.1471], ["H", "2a", 0.4102, 0.369, 0.9491], ["H", "2a", 0.3818, 0.4933, 0.1614], ["H", "2a", 0.4221, 0.7975, 0.128], ["H", "2a", 0.4578, 0.9753, 0.5221], ["H", "2a", 0.4977, 0.6147, 0.7777], ["O", "2a", 0.0366, 0.9619, 0.7297], ["O", "2a", 0.3743, 0.7265, 0.5169], ["N", "2a", 0.2602, 0.8265, 0.6793]], "relaxed_in": "r²SCAN+rVV10", "starting_structure": "a measured one from the Crystallography Open Database"}, "values": {"filled_shells": {"C 2p": {"electrons_per_atom": 2.9, "centre_eV": -4.28, "lower_mark_eV": -8.5, "upper_mark_eV": -1.1}, "H 1s": {"electrons_per_atom": 0.7, "centre_eV": -4.63, "lower_mark_eV": -9.4, "upper_mark_eV": -2.0}, "O 2p": {"electrons_per_atom": 4.6, "centre_eV": -2.82, "lower_mark_eV": -7.0, "upper_mark_eV": -0.1}, "N 2p": {"electrons_per_atom": 3.5, "centre_eV": -4.63, "lower_mark_eV": -10.3, "upper_mark_eV": -0.2}}, "shares_within_0.3_eV_of_the_valence_band_top_percent": {"C 2p": 42, "O 2p": 37, "N 2p": 14, "H 1s": 4, "the rest": 2}, "shares_within_0.3_eV_of_the_conduction_band_bottom_percent": {"C 2p": 83, "H 1s": 7, "O 2p": 1, "the rest": 9}, "shares_of_the_highest_filled_state_percent": {"O 2p": 66, "C 2p": 22, "N 2p": 4, "H 1s": 4, "the rest": 3}, "shares_of_the_lowest_empty_state_percent": {"C 2p": 79, "H 1s": 9, "O 2p": 1, "the rest": 10}}, "ground_state": {"method": "r²SCAN+rVV10", "program": "our DFT code", "energy_above_hull_meV_per_atom": 131, "magnetic_order": "none"}, "notes_on_the_results": {"notes": ["What a shell has below the lowest energy that is counted, as in the 2s bands of N, O and F, is left out, so its count can be short. That limit may run through a band here, so the marks and centres of N 2p may depend on it.", "The remaining notes are on the crystal's structure and ground state.", "Its volume ends 7% smaller than in the measured structure from which it began. The calculation leaves out thermal and zero-point expansion."]}, "run_times": {"this_property": ["Our DFT code, r²SCAN+rVV10 single point with density of states (80 atoms, 36 k-points, 288-point k-mesh for the density of states): 6.3 min on 16 vCPUs (Intel Xeon)."]}}